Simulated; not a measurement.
{"title": "A matched pair for the selective deposition of Mo: MoCl₅, with BuSH as the inhibitor, on Mo(110) and on hydroxylated SiC", "precursor": "MoCl₅ [molybdenum pentachloride]", "inhibitor": "BuSH [butanethiol]", "co-reactant": "H₂ [hydrogen]", "series": ["Selective deposition: MoCl₅ [molybdenum pentachloride], after BuSH [butanethiol], on two surfaces. The first is bare Mo(110), and the second is each member in turn"], "method": "Plane-wave PAW DFT, on periodic slabs. Learned potentials quenched any glass and proposed the poses and paths, and r²SCAN+rVV10 refined the lowest, so it gives the structures, bond lengths and charges. The other functionals' energies are single points on those structures, with hybrids only where the slab has a gap. A lower pose or path may exist, and only a few sorts of first reaction were searched. On a layer those were up to three sorts at what is left of the surface, and one attack on the inhibitor.", "known_errors": "Such calculations failed our test of whether they predict a measured selectivity. A kinetic rule, which we fixed beforehand, turned their energies into a call of growth on one surface, on the other, or with no selectivity. It was right for 22 of 50 published cases (44%), where always saying “no selectivity” is right for 25. Of the 25 selective cases it got 6 and had 3 backwards, and it called 9 of the other 25 selective. Where all the functionals agreed it was right for 19 of 38. On 24 further cases it got 11, as does that same guess. This tests the slabs, the energies and that rule together, and says nothing of any one energy's accuracy. The simpler comparisons of rates that are given here weren't tested themselves, and neither they nor the methods' agreement should be read as a forecast of whether or where a film grows. Each surface is one small, ideal patch, which is taken to stay as it is. A rate is that of the most reactive site that was found, however scarce, so a face with few such sites can seem as reactive as one with many. Steps, grain boundaries, dirt, later reactions, the precursor's decomposition in the gas and the growth of nuclei are left out, so a ratio of first steps' rates isn't a film's selectivity. This method's transition states missed our check against measurements: r²SCAN+rVV10 put 18 of 19, mostly of small molecules on silicon and metals, lower against the gas than experiments do, and was off by 0.38 eV on average (76% of their mean size, or 3.7 decades in a rate at 250 °C), and rev-vdW-DF2 by 0.30 eV (59%). A second check judged r²SCAN+rVV10's mean errors by pass marks that we fixed beforehand. Its measurements are mostly of small molecules, and its desorptions mostly of weakly bound ones, near 200 K. The 55 free-energy barriers to desorption from metals were 22% off, mostly too high, which passes, but is no better than guessing one value for all (rev-vdW-DF2 was 30% off, mostly too low, and misses). Without Au and Ag r²SCAN+rVV10's error is 32%, which would miss. The 31 on bare oxides and graphite were 18% off, which passes (rev-vdW-DF2 was 29% off, and misses). The 20 prefactors of desorption were 1.5 decades off, mostly too high, which only just passes, but is no better than guessing one value for all. The 16 free-energy barriers to a first reaction on metals were 26% off, mostly too low, which misses (rev-vdW-DF2 was 26% off, mostly too low, and misses). The 14 free-energy barriers to a layer's decomposition on metals were 51% off, mostly too high, which misses, and is no better than guessing one value for all (rev-vdW-DF2 was 50% off, and misses). The worst was four times too high, in a perfect layer that left its fragments no free site, and 3 more layers gave no value. The 10 chances that a precursor reacts at a collision were 4.2 decades off, too high in 8, which misses, and is no better than guessing one value for all (rev-vdW-DF2 was 4.0 decades off, too high in 8, and misses). About half of those references are our estimates from the dose that saturates a face, whereas the calculation is for its best site. The 12 chances that H₂ or CH₄ reacts at a collision with a metal were 1.6 decades off, too high in 12, which passes (rev-vdW-DF2 was 1.0 decades off, too high in 10, and passes). The 43 full layers' densities were 27% off, which misses. On metals the outcome was right for 42 of 43 molecules that react on heating, and 18 of 27 that leave whole, which misses. Another 5 of its slowest cases hadn't ended. No rate was checked for a precursor of Mo, Ru or Hf, on a native oxide, or for any precursor on a layer.", "definitions": "Energies are electronic ones, in eV, with no zero-point term. A binding energy, a top and a reaction energy count from the surface and the molecule apart, and are negative where they lie lower. A reaction's top is its highest saddle, or what stands in for one, and its products may lie higher still. Its barrier is that top above the whole molecule's bound state, as it's given. No barrier was searched between that state and the gas or a path's start, so the desorption barrier is taken as the binding's size. A reaction's values are those of the site where its path was followed, and its product may lie lower at another. A table of the fastest reaction's rates takes each method's own fastest at each temperature. But on a layer each reaction's way in from the gas was followed too, and gives the top where it's the harder step. A layer's loss counts from the intact layer, with any co-reactant apart. It's that of one of the better-held molecules, so a weaker one may go sooner, and the last ones later. A method that has no value for it is given r²SCAN+rVV10's in the fates. Those and the uptakes are a freshly dosed layer's, before any co-reactant. A star marks what is bound to the surface, and ·H a molecule or ligand that has taken up a hydrogen.", "rates": {"about": "Rates are by transition-state theory, from each named method's energies on r²SCAN+rVV10's structures, with a value for each temperature. The spread is the range of the methods' logarithms. rev-vdW-DF2 and optB88-vdW are close kin, so their agreement shows little. Gases are ideal, with their translation, rigid rotation, symmetry number and spin. Calculated vibrations are r²SCAN+rVV10's harmonic ones, of the whole molecule and of the surface's light atoms that it engages. A small imaginary one counts as real, and any under 50 cm⁻¹ is raised to that. Vibrations from the clean face are r²SCAN+rVV10's harmonic ones for the same sort of state without the inhibitor, so they leave out any entropy that crowding takes. Estimated vibrations come from a rule of ours, which turns a gas's rigid motions into soft vibrations and is fitted to calculated ones, so their prefactors are only typical ones. On 919 calculated states, most of them outside that fit, it misses the free energy's thermal part by 12% on average (about 13-fold in a rate at 280 °C), and by far more with bulky ligands, so it's shifted to match a like calculated state where there is one. Every site is taken to cover 0.2 nm², to match the calculated one, to ignore its neighbours and to trap each molecule that strikes it while it's empty. Desorption follows from that by detailed balance. “At once” marks a constant over kT/h, about 10¹³ s⁻¹, where this theory fails and no spread is given. A reaction's rate is how fast an unreacted site is converted for good, if that were its only reaction. A product can fall back until its by-product leaves, or until a further step uses it up, which is assumed to take a second. Only the time that a site spends unreacted is counted, unless a reaction's note says otherwise, so a rate can exceed that step's. A reaction with no barrier, whose product lies below the bound molecule, is taken straight from the gas, with no wait as that molecule, so its rate is an upper limit. A layer's group that leaves as a molecule counts as lost only once it's in the gas. An H atom that splits off an arriving molecule on a metal is assumed not to return. The rate includes the wait for a molecule, so it can't exceed the collisions, and methods that all reach that limit may still differ on the barrier. Tunnelling, other conformers and a weakly bound molecule's free gliding are left out, so the spread isn't the whole error. These are single steps on an ideal face, and not rates of growth.", "celsius": [250, 400, 550], "pressures_Pa": {"precursor": 10, "inhibitor": 100, "co-reactant": 100}}, "surfaces": {"Mo(110)": {"is": "bare Mo(110)", "work_function_eV": {"r²SCAN+rVV10": 4.74}}, "hydroxylated SiC": {"is": "4H-SiC(0001), with one OH on each top Si atom", "note": "The full, ordered layer is an idealised ending. It ends on a hexagonally stacked bilayer, which is one of this polytype's two sorts of terrace.", "slab's_band_edges_from_the_vacuum_eV": {"r²SCAN+rVV10": {"highest_filled": -5.78, "lowest_empty": -3.0}, "HSE06-D3(BJ)": {"highest_filled": -6.28, "lowest_empty": -2.91}}}}, "precursor_on_the_clean_surfaces": {"Mo(110)": {"cell": "1.12 nm², 64 atoms before the gas, 3×3 k-points and 510 eV", "doubts": ["Some of these results are doubtful; see the notes after them."], "whole_molecule": {"held_by": "4 bonds between its Mo and the face's Mo and 8 bonds between its Cl and the face's Mo", "shortest_distances_Å": {"its Mo to the face's Mo": 2.58, "its Cl to the face's Mo": 2.41}, "its_most_stretched_bond": "Mo–Cl, by 16%", "bader_charge_of_the_bound_molecule_e": -1.8, "binding_energy_eV": {"r²SCAN+rVV10": -6.78, "rev-vdW-DF2": -6.31, "optB88-vdW": -6.23, "spread": "0.55 eV (8%)"}, "vibrations": "calculated", "desorption": {"log10_prefactor_per_second_at_400_C": 17.4, "log10_rate_constant_per_second": {"r²SCAN+rVV10": [-46.6, -32.3, -23.3], "rev-vdW-DF2": [-42.0, -28.8, -20.4], "optB88-vdW": [-41.3, -28.2, -19.9], "spread": [5.3, 4.1, 3.4]}}}, "fastest_reaction_by_r²SCAN+rVV10_at_400_C": {"equation": "MoCl₅ → MoCl₄* + Cl*", "doubts": ["Some of these results are doubtful; see the notes after them."], "sort": "scission of its Mo–Cl bond", "bader_charge_of_the_gas's_atoms_at_its_end_e": -2.19, "reaction_energy_eV": {"r²SCAN+rVV10": -7.56, "rev-vdW-DF2": -6.98, "optB88-vdW": -6.85, "spread": "0.71 eV (9%)"}, "vibrations": "calculated", "notes_on_the_results": {"doubts": ["No barrier was found on the path to its product, so its rate is an upper limit."]}}, "notes_on_the_results": {"doubts": ["The search for poses also met a reacted state (MoCl₅ → MoCl₃* + Cl* + Cl*) at about -7.7 eV in r²SCAN+rVV10, below the bound molecule and every product on the surface that is given. No path to it is given, so the molecule may be held more firmly than these values and rates suggest."]}}, "hydroxylated SiC": {"cell": "0.98 nm², 132 atoms before the gas, 1×1 k-points and 540 eV", "whole_molecule": {"held_by": "no bond or hydrogen bond, going by distances", "shortest_distances_Å": {"its Cl to the face's H": 2.7}, "bader_charge_of_the_bound_molecule_e": 0.01, "binding_energy_eV": {"r²SCAN+rVV10": -0.49, "rev-vdW-DF2": -0.39, "optB88-vdW": -0.6, "HSE06-D3(BJ)": -0.61, "spread": "0.22 eV (45%)"}, "vibrations": "calculated", "desorption": {"log10_rate_constant_per_second": {"r²SCAN+rVV10": ["at once", "at once", "at once"], "rev-vdW-DF2": ["at once", "at once", "at once"], "optB88-vdW": [12.1, 13.1, "at once"], "HSE06-D3(BJ)": [12.0, 13.1, "at once"]}}}, "fastest_reaction_by_r²SCAN+rVV10_at_400_C": {"equation": "O–H* + MoCl₅ → O–MoCl₄* + HCl", "doubts": ["Some of these results are doubtful; see the notes after them."], "sort": "exchange of its Cl with the face's O–H", "lengths_at_its_top_Å": {"O–H, parting": 0.99, "H–Cl, forming": 3.21, "Mo–O, forming": 2.22}, "reaction_energy_with_the_by_product_in_the_gas_eV": {"r²SCAN+rVV10": -0.18, "rev-vdW-DF2": -0.02, "optB88-vdW": -0.23, "HSE06-D3(BJ)": -0.41, "spread": "0.39 eV (217%)"}, "desorption_barrier_of_the_by_product_eV": {"r²SCAN+rVV10": 0.33, "rev-vdW-DF2": 0.29, "optB88-vdW": 0.36, "HSE06-D3(BJ)": 0.33, "spread": "0.07 eV (21%)"}, "vibrations": "calculated", "log10_prefactor_per_second_at_400_C": 10.8, "notes_on_the_results": {"doubts": ["An approximate top stands in for its transition state, so its rate is rough.", "Its saddle is DFT's version of a proposed path's top, and wasn't joined to the reactants and the product, so a higher one may lie on the way."]}}}}, "inhibitor_on_the_clean_surfaces": {"Mo(110)": {"cell": "1.12 nm², 64 atoms before the gas, 3×3 k-points and 510 eV", "whole_molecule": {"held_by": "2 bonds between its S and the face's Mo", "shortest_distances_Å": {"its S to the face's Mo": 2.42}, "bader_charge_of_the_bound_molecule_e": -0.24, "binding_energy_eV": {"r²SCAN+rVV10": -2.05, "rev-vdW-DF2": -1.85, "optB88-vdW": -1.84, "spread": "0.21 eV (10%)"}, "vibrations": "calculated", "desorption": {"log10_prefactor_per_second_at_400_C": 17.8, "log10_rate_constant_per_second": {"r²SCAN+rVV10": [-0.9, 3.3, 5.9], "rev-vdW-DF2": [1.0, 4.8, 7.1], "optB88-vdW": [1.1, 4.9, 7.2], "spread": [2.0, 1.6, 1.3]}}}, "fastest_reaction_by_r²SCAN+rVV10_at_400_C": {"equation": "BuSH → C₄H₉S* + H*", "sort": "a reaction in which its S–H bond parts", "lengths_at_its_top_Å": {"S–H, parting": 1.41}, "bader_charge_of_the_gas's_atoms_at_its_end_e": -1.1, "reaction_energy_eV": {"r²SCAN+rVV10": -3.77, "rev-vdW-DF2": -3.44, "optB88-vdW": -3.4, "spread": "0.37 eV (10%)"}, "vibrations": "calculated and estimated", "log10_prefactor_per_second_at_400_C": 12.4}, "other_reactions": [{"equation": "BuSH → SBu* + H*, by S–H scission", "r²SCAN+rVV10": {"reaction_energy_eV": -3.78}}, {"equation": "BuSH → C₄H₉S* + H*, by C–H scission", "r²SCAN+rVV10": {"reaction_energy_eV": -2.39}}]}, "hydroxylated SiC": {"cell": "0.98 nm², 132 atoms before the gas, 1×1 k-points and 540 eV", "whole_molecule": {"held_by": "1 hydrogen bond between its H and the face's O and 1 hydrogen bond between its S and the face's H", "shortest_distances_Å": {"its H to the face's O": 2.25, "its S to the face's H": 2.65}, "bader_charge_of_the_bound_molecule_e": 0.02, "binding_energy_eV": {"r²SCAN+rVV10": -0.53, "rev-vdW-DF2": -0.45, "optB88-vdW": -0.64, "HSE06-D3(BJ)": -0.54, "ωB97M-V": -0.57, "spread": "0.19 eV (36%)"}, "vibrations": "calculated", "desorption": {"log10_rate_constant_per_second": {"r²SCAN+rVV10": ["at once", "at once", "at once"], "rev-vdW-DF2": ["at once", "at once", "at once"], "optB88-vdW": [12.1, "at once", "at once"], "HSE06-D3(BJ)": [13.0, "at once", "at once"], "ωB97M-V": [12.8, "at once", "at once"]}}}, "fastest_reaction_by_r²SCAN+rVV10_at_400_C": {"equation": "OH* + BuSH → SBu* + H₂O", "doubts": ["Some of these results are doubtful; see the notes after them."], "sort": "condensation of its S–H with the face's O–H group", "lengths_at_its_top_Å": {"S–H, parting": 3.22, "Si–O, parting": 2.55, "H–O, forming": 0.98, "Si–S, forming": 2.26}, "reaction_energy_with_the_by_product_in_the_gas_eV": {"r²SCAN+rVV10": 0.86, "rev-vdW-DF2": 0.81, "optB88-vdW": 0.78, "HSE06-D3(BJ)": 0.64, "ωB97M-V": 0.84, "spread": "0.22 eV (26%)"}, "desorption_barrier_of_the_by_product_eV": {"r²SCAN+rVV10": 0.35, "rev-vdW-DF2": 0.28, "optB88-vdW": 0.34, "HSE06-D3(BJ)": 0.3, "ωB97M-V": 0.31, "spread": "0.07 eV (20%)"}, "vibrations": "calculated", "log10_prefactor_per_second_at_400_C": 10.4, "notes_on_the_results": {"doubts": ["A stretch of its way has no located saddle, and a higher one may lie there.", "One of its bonds parts where no saddle was located, so its saddle is that of another stage."]}}}}, "inhibitor_layers": {"Mo(110)": {"form": "a layer of C₄H₉S from BuSH, held by S–Mo bonds (BuSH → C₄H₉S* + ½ H₂)", "molecules_in_the_cell": 9, "molecules_per_nm2": 5.9, "height_Å": 7.8, "bonds_to_the_face": {"S–Mo": {"for_each_molecule": 3.0, "mean_Å": 2.52}}, "share_of_the_face_hidden_from_above": 1.0, "widest_opening_from_above_Å": 0.0, "widest_opening_with_one_missing_Å": 0.5, "energy_of_adding_the_first_eV": {"r²SCAN+rVV10": -3.02, "rev-vdW-DF2": -2.81, "optB88-vdW": -2.8, "spread": "0.22 eV (7%)"}, "loss_by_heat": {"equation": "C₄H₉S* → C₄H₉* + S*", "doubts": ["Some of these results are doubtful; see the notes after them."], "reaction_energy_eV": {"r²SCAN+rVV10": -0.21, "rev-vdW-DF2": -0.24, "optB88-vdW": -0.14, "spread": "0.10 eV (48%)"}, "vibrations": "calculated and estimated", "notes_on_the_results": {"doubts": ["By r²SCAN+rVV10 at 400 °C its product mostly falls back, so its rate of crossing is an upper limit on its decomposing by this path.", "In C₄H₉S* → C₄H₉* + S* nothing was followed to the gas. Its products were reached by no joined path, and may still lie far above their lowest places. So the molecule may decompose nearly as fast as it crosses that top.", "Its reaction energy is that of a lower form of the product, to which no way was calculated.", "The layer is crowded, in that its weakest molecule gains 0.7 eV less than a lone one in r²SCAN+rVV10. Any one molecule's loss can relieve that, so a fast loss may only thin the layer."]}}, "loss_by_H₂": {"equation": "C₄H₉S* + H₂ → BuSH + H*", "doubts": ["Some of these results are doubtful; see the notes after them."], "reaction_energy_with_the_by_product_in_the_gas_eV": {"r²SCAN+rVV10": 1.88, "rev-vdW-DF2": 1.78, "optB88-vdW": 2.0, "spread": "0.22 eV (12%)"}, "vibrations": "calculated", "log10_rate_per_molecule_per_second": {"r²SCAN+rVV10": [-10.2, -4.6, -2.1], "rev-vdW-DF2": [-7.8, -3.8, -1.6], "optB88-vdW": [-9.7, -5.4, -2.9], "spread": [2.4, 1.6, 1.3]}, "notes_on_the_results": {"doubts": ["Its saddle is that of one stage of the reaction, and wasn't joined to the reactants and the product, so a higher one may lie on the way.", "The saddle relaxes back to a split H₂, whose energy is known only in r²SCAN+rVV10. The other methods' rates shift that by their median difference in 35 like losses on this face.", "This is of H₂'s binding. No bound state of the whole molecule was found.", "The layer is crowded, in that its weakest molecule gains 0.7 eV less than a lone one in r²SCAN+rVV10. Any one molecule's loss can relieve that, so a fast loss may only thin the layer."]}}}, "hydroxylated SiC": {"no_layer": "No layer was built, since by r²SCAN+rVV10 the whole molecule leaves within a second even at 100 °C, and no reaction that was found would leave a lasting product within an hour at 1 kPa and up to 400 °C."}}, "precursor_on_a_full_layer": {"Mo(110)": {"note": "These take the layer as given, though r²SCAN+rVV10 doesn't show it to stay at 250 or 400 or 550 °C.", "cell": "1.54 nm², with 214 atoms in the slab and its layer, 2×2 k-points and a cutoff of 510 eV", "doubts": ["Some of these results are doubtful; see the notes after them."], "whole_molecule": {"held_by": "the charge that it has traded with the surface, with no bond or hydrogen bond, going by distances", "shortest_distances_Å": {"its Mo to an inhibitor's H": 2.75}, "height_of_its_Mo_above_the_undisturbed_layer's_highest_heavy_atom_Å": 2.9, "bader_charge_of_the_bound_molecule_e": -0.74, "binding_energy_eV": {"r²SCAN+rVV10": -1.75, "rev-vdW-DF2": -1.33, "optB88-vdW": -1.53, "spread": "0.42 eV (24%)"}, "vibrations": "estimated", "desorption": {"log10_prefactor_per_second_at_400_C": 16.8, "log10_rate_constant_per_second": {"r²SCAN+rVV10": [1.4, 4.8, 7.0], "rev-vdW-DF2": [5.4, 8.0, 9.6], "optB88-vdW": [3.5, 6.5, 8.4], "spread": [4.0, 3.2, 2.6]}}}, "notes_on_the_results": {"doubts": ["The whole precursor binds more strongly once it has entered between the inhibitors, which is listed as a reaction.", "The bound precursor is partly or wholly an ion, with no bond to the face or the layer. Such ions repel, so this binding holds only for about one to a cell, and doesn't show that they would fill the sites. No hybrid checked that transfer of charge, which semilocal functionals tend to overstate."]}}}, "precursor_on_a_layer_with_one_molecule_missing": {"Mo(110)": {"note": "These take the layer as given, though r²SCAN+rVV10 doesn't show it to stay at 250 or 400 or 550 °C.", "cell": "1.54 nm², with 200 atoms in the slab and its layer, 2×2 k-points and a cutoff of 510 eV", "doubts": ["Some of these results are doubtful; see the notes after them."], "not_searched": ["The products of scission of its Mo–Cl bond didn't keep their bonds as DFT relaxed them."], "whole_molecule": {"held_by": "the charge that it has traded with the surface, with no bond or hydrogen bond, going by distances", "shortest_distances_Å": {"its Cl to an inhibitor's H": 2.59}, "height_of_its_Mo_above_the_undisturbed_layer's_highest_heavy_atom_Å": 1.5, "bader_charge_of_the_bound_molecule_e": -0.89, "binding_energy_eV": {"r²SCAN+rVV10": -2.23, "rev-vdW-DF2": -1.7, "optB88-vdW": -1.92, "spread": "0.53 eV (24%)"}, "vibrations": "estimated", "desorption": {"log10_prefactor_per_second_at_400_C": 16.8, "log10_rate_constant_per_second": {"r²SCAN+rVV10": [-3.3, 1.2, 4.1], "rev-vdW-DF2": [1.8, 5.2, 7.3], "optB88-vdW": [-0.2, 3.6, 6.0], "spread": [5.1, 4.0, 3.2]}}}, "fastest_reaction_by_r²SCAN+rVV10_at_400_C": {"doubts": ["Some of these results are doubtful; see the notes after them."], "sort": "an attack at the S that anchors the inhibitor, with a ligand going to the face's Mo", "reaction_energy_eV": {"r²SCAN+rVV10": -4.33, "rev-vdW-DF2": -4.27, "optB88-vdW": -4.29, "spread": "0.06 eV (1%)"}, "vibrations": "estimated", "log10_prefactor_per_second_at_400_C": 12.2, "notes_on_the_results": {"doubts": ["A constrained structure stands in for its transition state, so its rate is rough.", "Its top is a structure with the whole precursor held where its way in between the inhibitors was hardest in the learned potential. That top, and so the barrier, are those of getting in between the inhibitors, and not of the change in bonds.", "The surface without what leaves was built afresh from the undisturbed layer, which gave a lower form than the search's own. No path to that form was searched.", "Other bonds changed too, or an inhibitor was pushed up, and the energies include that."]}}, "notes_on_the_results": {"doubts": ["The whole precursor binds more strongly once it has entered between the inhibitors, which is listed as a reaction.", "The bound precursor is partly or wholly an ion, with no bond to the face or the layer. Such ions repel, so this binding holds only for about one to a cell, and doesn't show that they would fill the sites. No hybrid checked that transfer of charge, which semilocal functionals tend to overstate."]}}}, "comparison": {"about": "These are calculated steps on ideal slabs, and no forecast of whether or where a film grows, even where the methods agree. A rule that we built on such steps called 22 of 50 published cases of selective deposition rightly (44%), where always saying “no selectivity” gets 25. What follows comes from the same states as the rates above. The precursor's uptake is how often an empty site gains it for at least a second. Where the bound molecule stays that long, every collision is assumed to count, less any that a calculated saddle before that state turns back. Otherwise it's the collisions times the chance of its likeliest reaction that leaves its central atom there. It has a range where a product can fall back or carry that atom off, or where the whole molecule, if it ignored its neighbours, would fill most sites but leaves within a second, as the further step that uses that state up takes a second or no time. Where r²SCAN+rVV10 has a by-product leave within that second, its calculated exit is the further step, and gives no range. By our own criterion the inhibitor stays where a lone molecule takes the layer's form within 100 s at 100 Pa, and then can't return to the gas within a second. A form that loses an H to a metal, or an acidic one to a bare metallic nitride's N or a metal's adsorbed O (whose hop to the metal is assumed), stays instead unless it's over 0.2 eV uphill in free energy, with that H adsorbed or gone as H₂ at 0.1 Pa, and always where we lack the H's energy. The layer is then taken to be complete, unless heat removes one of its molecules, or takes one over the top of a scission on a metal (other than a β hydrogen's), within a second, which may only thin it, and the precursor then has no rate. Nor has it where a form that wouldn't last crosses such a top, or loses one of two fragments other than H, sooner than it returns to the gas. Otherwise, where no form stays the surface is taken to be clean, though a few molecules may still break there, and where only another form does, whose layer wasn't calculated, the precursor has no rate. A layer is full by our own cut-off on what a further molecule gains, and a missing molecule's site is as it was before the inhibitor came. Further bonds, cross-links and reactions of a molecule's leftover ligands are left out, and only a few sorts of loss were searched. A form that has given off a by-product is assumed not to return, though on a hydroxylated oxide it might, by taking a neighbouring OH's proton.", "the_inhibitor's_fate": {"Mo(110)": {"r²SCAN+rVV10": ["thins or decomposes", "thins or decomposes", "thins or decomposes"], "rev-vdW-DF2": ["thins or decomposes", "thins or decomposes", "thins or decomposes"], "optB88-vdW": ["thins or decomposes", "thins or decomposes", "thins or decomposes"]}, "hydroxylated SiC": {"r²SCAN+rVV10": ["reacts too slowly to stay", "reacts too slowly to stay", "reacts too slowly to stay"], "rev-vdW-DF2": ["reacts too slowly to stay", "reacts too slowly to stay", "reacts too slowly to stay"], "optB88-vdW": ["reacts too slowly to stay", "reacts too slowly to stay", "reacts too slowly to stay"], "HSE06-D3(BJ)": ["reacts too slowly to stay", "reacts too slowly to stay", "reacts too slowly to stay"], "ωB97M-V": ["reacts too slowly to stay", "reacts too slowly to stay", "reacts too slowly to stay"]}}, "log10_of_the_precursor's_uptake_on_Mo(110)_over_that_on_hydroxylated SiC": {"without the inhibitor": {"r²SCAN+rVV10": [10.3, 9.3, 8.6], "rev-vdW-DF2": [11.0, 9.9, 9.1], "optB88-vdW": [9.1, 8.4, 7.9], "spread": [1.9, 1.5, 1.2]}}, "at_400_C": {"without the inhibitor": "By r²SCAN+rVV10, on Mo(110) the precursor binds by 6.8 eV and stays, and is assumed to be taken up at every collision, which is an upper limit, as any barrier on its way in is left out. On hydroxylated SiC the precursor is taken up by reacting (O–H* + MoCl₅ → O–MoCl₄* + HCl), at very roughly 10^-5 s⁻¹. On hydroxylated SiC the top is approximate, so the rate is rough. On hydroxylated SiC part of that reaction's way has no calculated top, so the rate may be too high. Its calculated uptake is at least tenfold faster on Mo(110) by all 3 methods."}}, "run_times": {"about": "Measured hours of all the calculations that this pair draws on, most of which other records share. A card is a GPU.", "programs": ["dft", "dft", "PET-MAD-S 1.6.0", "simple-dftd3 1.7"], "r²SCAN+rVV10": {"core_hours": 1891.83}, "rev-vdW-DF2": {"core_hours": 298.64}, "optB88-vdW": {"core_hours": 251.49}, "HSE06-D3(BJ)": {"core_hours": 28.76}, "ωB97M-V": {"core_hours": 17.34}, "searches, and other runs": {"core_hours": 671.71, "card_hours": 0.21}}}